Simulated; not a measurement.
{"property": "how strain changes a hop's barrier", "host": "zinc-blende ZnS", "formula": "ZnS", "defect": "an interstitial Be", "symbol": "Be_i", "method": "Plane-wave PAW DFT, in a supercell of 256 sites with one k-point away from Γ, Gaussian smearing of 0.01 eV and no symmetry, at 0 K and without vibrations, dispersion or spin–orbit coupling. The starts are the lowest form and the highest saddle of the lowest path for long-range travel that a search with elastic bands had found in r²SCAN, without strain and with an older build. r²SCAN relaxed the atoms to 0.005 eV/Å without strain, and to 0.01 at each strain of the series. The saddle, to twice those forces, came from a minimum-mode search that tested its curvature and order once but not its ends, and was mostly followed by relaxations across that mode and our own Newton steps along it. HSE06, PBEsol and DD-r²SCAN each moved the atoms again, without strain. Each method has its own lattice and elastic constants, and its cutoff's middle is 450 eV in r²SCAN, 390 eV in HSE06, 390 eV in PBEsol and 450 eV in DD-r²SCAN. DD-r²SCAN is a dielectric-dependent global hybrid on r²SCAN, whose 18.4% of exact exchange is the inverse of r²SCAN's optical permittivity. Each relaxed cell was searched for lower electronic states. A strained one starts from the unstrained structure and magnetic order, so another form may come lower under strain. Dipoles come from the stress less the perfect supercell's, averaged over the defect's own symmetry. Charged formation energies have Kumagai and Oba's correction, with r²SCAN's static permittivity and its slope in the strain. Their dipoles take the band edge's own slope, in place of the program's estimated offset. A barrier is a plain difference of energies.", "known_error": "This kind missed its check against measurements. The main methods missed five measured migration volumes, all small, by 93% of their mean size on average. Only one was in a host with a gap, germanium, where r²SCAN has the right sign but over twice the size. No saddle's anisotropy was checked. A migration volume can depend on the supercell's size, mostly in oxides and Ge. In r²SCAN a larger supercell changed 13 of 77 migration volumes by over 10% and 0.5 Å³, with a median of 19% among those. Ten of them were among the 32 in oxides, and two among the five in Ge.", "definitions": "Strain and stress are positive in tension. The conventional cell's a lies along x and its b in the plane of x and y, and tensors are listed as xx, yy, zz, yz, xz and xy. The elastic dipole is minus the formation energy's slope in the strain, with the atoms' chemical potentials fixed. The relaxation volume is that energy's slope in the pressure, where 1 Å³ is 6.24 meV/GPa. It's the crystal's change of volume at a fixed number of sites. An atom's listed neighbours are only its nearest, and may leave out bonds that are over about a tenth longer. A charged defect's values depend on where its electrons go, and have the Fermi level tied to the valence band's top unless they name the conduction band. Where a strain splits either edge, dipoles and slopes take its mean. The barrier is the saddle's energy over the lowest form's, which needn't lie beside it, and leaves out the defect's formation. The migration dipole is the saddle's less the mean over the lowest form's orientations, and a positive migration volume means that pressure raises the barrier. Under biaxial strain the crystal is a film on the named plane with a free face, and under uniaxial stress a bar along the named direction with free sides, both by linear elasticity. Slopes are for the printed orientation under each equivalent plane or direction. The series takes at each sign the one that lowers the energy most, as if the defect could turn, and does so for the form and the saddle separately, so it gives the easiest copy of this hop, which needn't be enough for long-range travel. The barrier's slopes hold only while a strain splits the lowest form's orientations by less than kT.", "notes": ["This charge needn't be the stable one at a given Fermi level.", "PBEsol has no value for the saddle, since an atom moved 0.76 Å from r²SCAN's structure."], "host_crystal": {"space_group": "F-43m", "a_b_c_Å": {"r²SCAN": [5.39, 5.39, 5.39], "HSE06": [5.425, 5.425, 5.425], "PBEsol": [5.357, 5.357, 5.357], "DD-r²SCAN": [5.393, 5.393, 5.393]}, "volume_per_atom_Å3": {"r²SCAN": 19.58, "HSE06": 19.96, "PBEsol": 19.21, "DD-r²SCAN": 19.61}, "bulk_modulus_GPa": {"r²SCAN": 79, "HSE06": 75, "PBEsol": 79, "DD-r²SCAN": 80}, "elastic_constants_in_r²SCAN_GPa": {"C11": 107, "C12": 64, "C44": 50}, "band_gap_eV": {"r²SCAN": 2.71, "HSE06": 3.28, "PBEsol": 2.09, "DD-r²SCAN": 3.93}, "gap_under_pressure_meV_per_GPa": {"r²SCAN": 58.5, "HSE06": 63.2, "PBEsol": 54.6, "DD-r²SCAN": 61.6}}, "lowest_form": {"charge": 2, "net_spin_μB": 0, "structure_in_r²SCAN": {"point_group_within_0.04_Å": "-43m", "in_words": "One Be lies between the sites, with 4 S at 2.18 Å.", "nearest_atoms_Å": ["Be 0.00 0.00 0.00", "S -1.26 1.26 1.26", "S -1.26 -1.26 -1.26", "S 1.26 1.26 -1.26", "S 1.26 -1.26 1.26"]}, "Bader_charges_and_volumes_in_r²SCAN": "Be +1.69 e and 2.1 Å³; the perfect host's S -0.97 e and 26.1 Å³; the perfect host's Zn +0.97 e and 13.1 Å³", "elastic_dipole_eV": {"r²SCAN": [8.8, 8.8, 8.8, 0.0, 0.0, 0.0], "HSE06": [8.7, 8.7, 8.7, 0.0, 0.0, 0.0], "PBEsol": [8.4, 8.4, 8.4, 0.0, 0.0, 0.0], "DD-r²SCAN": [8.8, 8.8, 8.8, 0.0, 0.0, 0.0]}, "relaxation_volume_Å3": {"r²SCAN": 17.9, "HSE06": 18.5, "PBEsol": 17.2, "DD-r²SCAN": 17.5}, "relaxation_volume_with_the_Fermi_level_at_the_conduction_band_Å3": {"r²SCAN": 36.6, "HSE06": 38.8, "PBEsol": 34.6, "DD-r²SCAN": 37.3}}, "saddle": {"charge": 2, "net_spin_μB": 0, "structure_in_r²SCAN": {"point_group_within_0.04_Å": "1", "in_words": "One Be lies between the sites, with 2 S at 1.96 to 2.02 Å and 1 Zn at 2.38 Å. One Zn has 3 S at 2.16 to 2.39 Å and 1 Be at 2.38 Å, and lies 1.03 Å from a site of Zn, which in the perfect crystal has 4 neighbours at a mean 2.33 Å. The host's other largest moves are S by 0.34 Å.", "nearest_atoms_Å": ["Zn 1.00 0.11 0.64", "Be -1.00 -0.11 -0.64", "S -1.19 1.69 -1.38", "S -1.10 -0.88 1.23", "S 1.78 1.90 1.56", "S 1.44 -0.93 -1.32"]}, "Bader_charges_and_volumes_in_r²SCAN": "Be +1.67 e and 2.6 Å³; Zn +0.88 e and 13.7 Å³", "elastic_dipole_eV": {"r²SCAN": [9.1, 9.4, 9.8, 1.6, 2.4, 0.8], "HSE06": [8.7, 9.0, 9.4, 1.5, 2.6, 0.8], "DD-r²SCAN": [9.0, 9.5, 9.8, 1.6, 2.5, 0.8]}, "relaxation_volume_Å3": {"r²SCAN": 19.2, "HSE06": 19.3, "DD-r²SCAN": 18.8}, "relaxation_volume_with_the_Fermi_level_at_the_conduction_band_Å3": {"r²SCAN": 38.0, "HSE06": 39.5, "DD-r²SCAN": 38.6}}, "hop": {"largest_moves_between_its_ends": "Zn by (-0.2, 0.0, 2.7) Å and Be by (2.7, 0.0, -0.1) Å", "barrier_eV": {"r²SCAN": 1.3, "HSE06": 1.38, "DD-r²SCAN": 1.39}, "migration_dipole_eV": {"r²SCAN": [0.3, 0.6, 1.0, 1.6, 2.4, 0.8], "HSE06": [0.0, 0.3, 0.7, 1.5, 2.6, 0.8], "DD-r²SCAN": [0.2, 0.7, 1.0, 1.6, 2.5, 0.8]}, "migration_volume_Å3": {"r²SCAN": 1.3, "HSE06": 0.7, "DD-r²SCAN": 1.3}, "slopes_of_the_barrier": {"meV_per_%_of_biaxial_strain": {"(0 0 1)": {"r²SCAN": 2, "HSE06": 6, "DD-r²SCAN": 3}, "(0 1 0)": {"r²SCAN": -6, "HSE06": -3, "DD-r²SCAN": -5}, "(1 0 0)": {"r²SCAN": -13, "HSE06": -11, "DD-r²SCAN": -14}}, "meV_per_%_of_strain_under_uniaxial_stress": {"[1 1 0]": {"r²SCAN": -6, "HSE06": -5, "DD-r²SCAN": -6}, "[1 -1 0], [0 1 -1]": {"r²SCAN": 9, "HSE06": 10, "DD-r²SCAN": 9}, "[1 0 -1]": {"r²SCAN": 20, "HSE06": 24, "DD-r²SCAN": 22}, "[0 1 1]": {"r²SCAN": -22, "HSE06": -20, "DD-r²SCAN": -23}, "[1 0 1]": {"r²SCAN": -26, "HSE06": -27, "DD-r²SCAN": -27}}}, "classical_rates_with_an_assumed_prefactor_of_1e13_per_s": {"at_400_°C": {"log10_of_hops_per_s": {"r²SCAN": 3.3, "HSE06": 2.6, "DD-r²SCAN": 2.6}, "factor_at_1_GPa_of_pressure": {"r²SCAN": 0.87, "HSE06": 0.93, "DD-r²SCAN": 0.87}, "range_of_the_methods_in_decades": 0.7}}}, "agreement_of_the_methods": "Each of the defect's volumes and slopes has 3 to 4 methods. Of the 10 that aren't close to zero, they agree on every sign, and their range is a median 10% of the largest size.", "series_in_r²SCAN": {"hydrostatic_pressure": {"volume_change_%": [-1.5, 0.0, 1.5], "pressure_GPa": [1.22, 0.0, -1.14], "lowest_form": {"mean_distance_from_Be_to_its_4_nearest_S_Å": [2.174, 2.179, 2.182]}, "saddle": {"mean_distance_from_Be_to_its_2_nearest_S_Å": [2.01, 1.988, 1.974]}, "barrier_eV": [1.304, 1.298, 1.286]}, "biaxial_strain_on_(0 0 1)_unless_another_is_named": {"strain_%": [-2.0, -1.0, 0.0, 1.0, 2.0], "stress_GPa": [-2.03, -0.98, 0.0, 0.92, 1.78], "volume_change_per_unit_strain": 0.8, "lowest_form": {"mean_distance_from_Be_to_its_4_nearest_S_Å": [2.173, 2.176, 2.179, 2.18, 2.183]}, "saddle": {"plane": ["(0 0 1)", "(0 0 1)", null, "(1 0 0)", "(1 0 0)"], "mean_distance_from_Be_to_its_2_nearest_S_Å": [2.038, 2.012, 1.988, 2.001, 2.02]}, "barrier_eV": [1.267, 1.289, 1.298, 1.282, 1.257]}, "uniaxial_stress_along_[1 1 0]_unless_another_is_named": {"strain_%": [-1.0, 0.0, 1.0], "stress_GPa": [-0.99, 0.0, 0.96], "volume_change_per_unit_strain": 0.41, "lowest_form": {"mean_distance_from_Be_to_its_4_nearest_S_Å": [2.177, 2.179, 2.179]}, "saddle": {"direction": ["[1 0 -1]", null, "[1 0 1]"], "mean_distance_from_Be_to_its_2_nearest_S_Å": [1.996, 1.988, 1.976]}, "barrier_eV": [1.277, 1.298, 1.268]}}, "run_times": ["r²SCAN relaxation and search for lower states of the perfect supercell, in the DFT code (256 atoms): 191 s on 32 vCPUs (AMD EPYC).", "r²SCAN relaxation and search for lower states, in the DFT code (257 atoms): 275 s on 32 vCPUs (AMD EPYC 9755).", "r²SCAN relaxations and searches for lower states under strain of the perfect supercell, in the DFT code, 6 runs (256 atoms): 532 to 923 s each on 32 vCPUs (AMD EPYC, AMD EPYC 9755, Intel Xeon).", "r²SCAN relaxations and searches for lower states under strain, in the DFT code (257 atoms): 1,938 s on 32 vCPUs (AMD EPYC 9755).", "r²SCAN saddle search and search for lower states, in the DFT code (257 atoms): 1,112 s on 32 vCPUs (AMD EPYC 9755).", "r²SCAN saddle searches and searches for lower states under strain, in the DFT code (257 atoms): 1,941 s on 32 vCPUs (Intel Xeon 6975P-C).", "HSE06 relaxation and search for lower states of the perfect supercell, in the DFT code (256 atoms): 50 s on one H200.", "HSE06 relaxation and search for lower states, in the DFT code (257 atoms): 65 s on one H100.", "HSE06 saddle search and search for lower states, in the DFT code (257 atoms): 60 s on one H100.", "PBEsol relaxation and search for lower states of the perfect supercell, in the DFT code (256 atoms): 278 s on 16 vCPUs (Intel Xeon).", "PBEsol relaxation and search for lower states, in the DFT code (257 atoms): 312 s on 16 vCPUs (AMD EPYC 9755).", "PBEsol saddle search and search for lower states, in the DFT code (257 atoms): 1,751 s on 16 vCPUs (AMD EPYC 9755).", "DD-r²SCAN relaxation and search for lower states of the perfect supercell, in the DFT code (256 atoms): 86 s on one H200.", "DD-r²SCAN relaxation and search for lower states, in the DFT code (257 atoms): 84 s on one H100.", "DD-r²SCAN saddle search and search for lower states, in the DFT code (257 atoms): 91 s on one H100."]}